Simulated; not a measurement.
{"formula": "In4SbS8", "space_group": "Cm", "property": "Mössbauer parameters", "of": {"nucleus": "121Sb"}, "method": {"name": "r²SCAN+rVV10", "program": "dft", "known_error": "In our tests its isomer shifts missed 16 measured ones by 0.5 mm/s on average, and its quadrupole couplings missed 83 measured ones of various elements, three of them Sb's, by 10% in the median."}, "notes": ["The parameters are for atoms at rest. Velocities are for the γ ray of 37.13 keV. The coupling is eQVzz, for the ground level's tabulated quadrupole moment Q of −543 mb (Stone, IAEA, INDC(NDS)-0833, 2021).", "The hyperfine field rests on the calculated magnetic order, leaves out its orbital and dipolar parts, and isn't given as a value. At Sb in Pd₂MnSb it was 15% too large (Phys. Rev. C 13, OSTI 7362589).", "The isomer shift is against InSb, from the density at the nucleus by a straight line that is fitted to the measured shifts of 16 sites. In our tests that line put InSb itself at +0.47 mm/s, and not at zero. How well it ranks similar crystals hasn't been tested.", "Spin–orbit coupling is left out, which can move the gradients at and beside In and Sb. In our tests it moved some heavy elements' by next to nothing, and Bi's in Bi₂Se₃ by over half.", "The gradients are those of the magnetic state, whose order, uneven filling of the orbitals or slight distortion can give a site a gradient or an asymmetry that the structure's symmetry forbids."], "caution": "The crystal's structure or ground state is in some doubt; see the notes after the results.", "structure": {"cell": {"a": 17.961, "b": 3.887, "c": 13.76, "beta": 137.19}, "sites": [["In", "2a", 0, 0, 0], ["In", "2a", 0.0281, 0, 0.4956], ["In", "2a", 0.4433, 0, 0.1908], ["In", "2a", 0.6186, 0, 0.8568], ["Sb", "2a", 0.7855, 0, 0.5689], ["S", "2a", 0.1325, 0, 0.9907], ["S", "2a", 0.1286, 0, 0.7402], ["S", "2a", 0.1226, 0, 0.4234], ["S", "2a", 0.4016, 0, 0.6117], ["S", "2a", 0.4089, 0, 0.3425], ["S", "2a", 0.5714, 0, 0.1635], ["S", "2a", 0.8352, 0, 0.0307], ["S", "2a", 0.8077, 0, 0.7617]], "relaxed_in": "r²SCAN+rVV10", "starting_structure": "a calculated one from the Alexandria database"}, "values": {"sites": {"Sb": {"isomer_shift_mm_per_s": -3.26, "quadrupole_coupling_mm_per_s": 8.21, "Vzz_1e21_V_per_m2": -18.7, "asymmetry": 0.15, "Vzz_axis": "towards a neighbouring S", "contact_hyperfine_field_T": null}}}, "ground_state": {"method": "r²SCAN+rVV10", "program": "dft", "energy_above_hull_meV_per_atom": 117, "magnetic_order": "ferromagnetic", "kind_of_order_is_decided_in_this_method": false}, "notes_on_the_results": {"notes": ["At Sb the calculation gives a contact hyperfine field of +303.8 T, counted as positive along the crystal's net spin moment.", "By Löwdin's projections, Sb's valence shell holds 1.68 s and 2.39 p electrons, of which the p orbital along the axis of Vzz holds 0.84 electrons, and the two across it 0.78 each on average. These counts move charge from anions to cations, so they compare only between sites with like neighbours, and to about 0.03 electron. In our tests an imbalance of under 0.2 electron followed the gradient poorly. In a few test crystals an s electron was worth about −19 mm/s of shift, and a p electron +1.", "The remaining notes are on the crystal's structure and ground state.", "The crystal's relaxation moved far from the starting structure.", "The magnetic order is undecided, since the lowest states are too close to rank with confidence. DFT often gives a metal weak moments that the real one lacks, so this one's may not be real.", "The ground state's bands, in r²SCAN+rVV10, touch or overlap only slightly, and that functional can close a real gap."]}, "run_times": {"this_property": ["r²SCAN+rVV10 single point with electric field gradients, 2 runs (13 atoms, spin-polarised): 67 s (300 k-points) and 2.4 min (576 k-points) on 16 vCPUs (AMD EPYC).", "r²SCAN+rVV10 single point (13 atoms, 320 k-points, spin-polarised): 1.7 min on 16 vCPUs (AMD EPYC).", "Together these used 84 vCPU-minutes."]}}